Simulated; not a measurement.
{"formula": "RaGdCuTe3", "space_group": "Cmcm", "property": "electric field gradients and quadrupole couplings", "method": {"name": "r²SCAN+rVV10", "program": "dft", "known_error": "In our tests on 74 crystals, none a known magnet or with a U, 83 quadrupole couplings lay typically 10% from the measured ones, but small ones can be far off, and in four salts with nearly degenerate d orbitals Fe's Mössbauer splittings were mostly 1.6 to 3 times too large."}, "notes": ["The gradients are for atoms at rest. Vzz is the tensor's principal value of largest size. A coupling is the size of eQVzz/h, for the isotope's tabulated quadrupole moment Q (Stone, IAEA, INDC(NDS)-0833, 2021). A site's number counts its element's sites in the structure's order.", "Spin–orbit coupling is left out, which can move the gradients at and beside Gd and Te. In our tests it moved some heavy elements' by next to nothing, and Bi's in Bi₂Se₃ by over half.", "The gradient at Gd is less sure than the known error says: in our tests on three metals, Gd's was 0.4 to 1.6 times the measured one.", "We haven't compared a gradient at Ra with measurement, so the known error doesn't cover it.", "The gradients are those of the magnetic state, whose order, uneven filling of the orbitals or slight distortion can give a site a gradient or an asymmetry that the structure's symmetry forbids. Where it makes a site's atoms differ, the largest is given. An NQR line leaves out the hyperfine field of that order, which would split it.", "The remaining notes are on the crystal's structure and ground state.", "Nearly all the compounds of Ra from which the hull is built are copies of like elements' compounds, so a missing competing phase is likelier than usual.", "Without spin–orbit coupling, a narrow gap in r²SCAN+rVV10 of a compound of Sb, Te, Hg or Tl can be too wide as well as too narrow.", "With spin–orbit coupling a gap in r²SCAN+rVV10 is usually too narrow, so it needn't be nearer the real one than the gap without.", "r²SCAN+rVV10 can choose the wrong magnetic order, or give one to a crystal that really has none."], "caution": "Some of these results are doubtful; see the notes after them.", "structure": {"cell": {"a": 4.466, "b": 15.094, "c": 11.478}, "sites": [["Ra", "4c", 0, 0.2533, 0.25], ["Gd", "4a", 0, 0, 0], ["Cu", "4c", 0, 0.535, 0.25], ["Te", "4c", 0, 0.9354, 0.25], ["Te", "8f", 0, 0.3646, 0.561]], "relaxed_in": "r²SCAN+rVV10", "starting_structure": "a guess, made by putting other elements into another crystal's structure, with its cell estimated from like compounds, by learned potentials and a fit to DFT's volumes"}, "values": {"sites": {"Ra": {"Vzz_1e21_V_per_m2": 2.52, "asymmetry": 0.09}, "Gd": {"Vzz_1e21_V_per_m2": -2.19, "asymmetry": 0.48, "isotope": "155Gd", "quadrupole_coupling_size_MHz": 67.1, "highest_NQR_line_MHz": 34.8}, "Cu": {"Vzz_1e21_V_per_m2": -0.67, "asymmetry": 0.39, "Vzz_axis": "along c", "isotope": "63Cu", "quadrupole_coupling_size_MHz": 3.57, "highest_NQR_line_MHz": 1.83}, "Te1": {"Vzz_1e21_V_per_m2": -12.4, "asymmetry": 0.91}, "Te2": {"Vzz_1e21_V_per_m2": 12.6, "asymmetry": 0.03}}}, "ground_state": {"method": "r²SCAN+rVV10", "program": "dft", "energy_above_hull_meV_per_atom": 0, "magnetic_order": "antiferromagnetic", "kind_of_order_is_decided_in_this_method": false}, "notes_on_the_results": {"notes": ["By Löwdin's projections, Cu's d orbitals hold 9.83 electrons, and dxy + dx²−y² − (dxz + dyz)/2 − dz² is +0.01, with z along the axis of Vzz. These counts move charge from anions to cations, so they compare only between sites with like neighbours, and to about 0.03 electron. A positive imbalance makes Vzz more positive, but uneven p orbitals, which aren't counted, often outweigh it.", "Where the asymmetry is near 1, Vzz's sign and axis say little.", "The remaining notes are on the crystal's structure and ground state.", "The magnetic order is undecided, since the lowest states are too close to rank with confidence.", "The gap depends on the order: in r²SCAN+rVV10 and on the same k-points, another state, with a net moment of 7.0 μB per formula unit, has a gap that is 0.24 eV narrower.", "The ground state's band edges weren't searched for again with spin–orbit coupling, so its gap with that may be too wide."]}, "run_times": {"this_property": ["r²SCAN+rVV10 single point with electric field gradients (24 atoms, 72 k-points, spin-polarised): 4.0 min on 16 vCPUs (Intel Xeon).", "r²SCAN+rVV10 single point (24 atoms, 72 k-points, spin-polarised): 6.3 min on 16 vCPUs (Intel Xeon).", "Together these used 2.7 vCPU-hours."]}}